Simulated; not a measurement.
{"formula": "LaY6Ni3", "space_group": "Cmc2_1", "property": "orbital make-up of the electronic states", "method": {"name": "r²SCAN, with Löwdin's projections of the states", "program": "our DFT code", "known_error": "In our tests on 61 crystals, our DFT code and VASP agreed within 0.05 eV on a centre and 1 point on a share nine times in ten, but another choice of orbitals often changes a share by 10 to 60% of itself, and typically moves a centre by 0.1 eV, or by 0.3 for an early metal's d and 0.7 for a metal's p."}, "notes": ["Our DFT code projects the states on free atoms' orbitals, made orthogonal by Löwdin's method, and our own script averages over energy, so counts and shares are approximate.", "A shell's centre is the mean energy of the middle 80% of its filled states, over all its element's atoms, and its marks are the means around their 10% and 90% points. Its count includes its share of the bonds, so a formally empty shell has one too.", "Energies are from the Fermi level, and states are counted down to −12 eV, or −17 for La 5d and Y 4d. A shell may have gaps between its marks, so its centre is a mean and needn't be a level. Weight in a distant band can pull a mark far out, and the centre too.", "Densities of states are of both spins, and are converged to about 5%, except beside narrow peaks and in dips. Those at the Fermi level are averaged over about 0.1 eV, so beside a steep edge they take in its tail.", "The rest of the states lies in shells that aren't named, such as most elements' outer s, or in no orbital, as between the atoms. Most metals' empty p shells aren't projected on, so their neighbours' counts and shares take in part of that weight.", "The d shells of La and Y are wide enough to take in part of the neighbours' states, so their weight in the filled states and at the Fermi level can be too high.", "The f shell of La is empty in the free atom, so its count is mixed in from other states, and its weight in the filled states and at the Fermi level depends much on the projection."], "caution": "The crystal's structure or ground state is in some doubt; see the notes after the results.", "values": {"filled_shells": {"La 5d": {"electrons_per_atom": 2.6, "centre_eV": -1.61, "lower_mark_eV": -3.1, "upper_mark_eV": -0.3}, "La 4f": {"electrons_per_atom": 0.2, "centre_eV": -1.45, "lower_mark_eV": -2.7, "upper_mark_eV": -0.2}, "Y 4d": {"electrons_per_atom": 2.1, "centre_eV": -1.52, "lower_mark_eV": -3.0, "upper_mark_eV": -0.3}, "Ni 3d": {"electrons_per_atom": 8.9, "centre_eV": -2.1, "lower_mark_eV": -2.6, "upper_mark_eV": -1.5}}, "states_at_the_fermi_level_per_eV_per_atom": 0.77, "mean_states_per_eV_per_atom_in_ranges_from_the_fermi_level": {"−1.5 to 0 eV": 0.78, "−0.3 to 0 eV": 0.74, "0 to 0.3 eV": 0.79, "0 to 1.5 eV": 1.18}, "shares_at_the_fermi_level_percent": {"Y 4d": 58, "Ni 3d": 12, "La 5d": 10, "La 4f": 2, "the rest": 18}, "states_at_the_fermi_level_per_eV_per_atom_of_its_element": {"La 5d": 0.77, "La 4f": 0.12, "Y 4d": 0.75, "Ni 3d": 0.3}}, "structure": {"cell": {"a": 11.024, "b": 13.164, "c": 7.088}, "sites": [["La", "4a", 0, 0.1806, 0], ["Y", "4a", 0, 0.2765, 0.4458], ["Y", "4a", 0, 0.4719, 0.1025], ["Y", "8b", 0.17, 0.0396, 0.6094], ["Y", "8b", 0.2233, 0.3104, 0.7577], ["Ni", "4a", 0, 0.0843, 0.3137], ["Ni", "8b", 0.1938, 0.3918, 0.3892]], "relaxed_in": "r²SCAN", "starting_structure": "a calculated one from the Alexandria database"}, "ground_state": {"method": "r²SCAN", "program": "our DFT code", "energy_above_hull_meV_per_atom": 53, "magnetic_order": "ferromagnetic", "kind_of_order_is_decided_in_this_method": false}, "notes_on_the_results": {"notes": ["Within 1.5 eV of the Fermi level the density of states, per eV and atom and averaged over about 0.1 eV, is highest (1.45) at +1.00 eV. Within 1.5 eV of the Fermi level it is lowest (0.56) at −1.10 eV.", "The remaining notes are on the crystal's structure and ground state.", "DFT often gives a metal weak moments that the real one lacks, so this one's may not be real."]}, "run_times": {"this_property": ["Our DFT code, r²SCAN single point with density of states (20 atoms, 5×5×5 k-mesh, 640-point k-mesh for the density of states, spin-polarised): 14 min on 16 vCPUs (Intel Xeon)."]}}